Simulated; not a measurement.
{"step": "CNH2* → NH2* + C*", "face": "Mo₅Si₃(110)", "about": "Part of a network of reactions for the thermal atomic layer deposition of Mo5Si3 on itself. The slab was cut from the crystal at rev-vdW-DF2's lattice (a = 9.661, c = 4.905 Å), and is 6.8 Å thick, with its lowest 39% of atoms held and Si outermost. In rev-vdW-DF2 it had the lowest surface energy of 18 endings of 3 low-index faces that aren't polar, each in its smallest cell, at chemical potentials midway between those of the film's equilibria with its two neighbouring solids. In rev-vdW-DF2's tests of this slab with Cl, CO and an adatom, a finer k-mesh than the energies' moved an energy of adsorption by up to 0.01 eV (0.7%), a wider cell (where the site was the same) by 0.010 eV (0.5%), and more held layers by 0.11 eV (5.8%), where the percentages are of those energies' mean size.", "method": "Plane-wave PAW DFT in our DFT code. rev-vdW-DF2 made the structures and vibrations, from starts that learned potentials proposed, and r²SCAN+rVV10, optB88-vdW and RPBE are single points on those structures. optB88-vdW is close kin to rev-vdW-DF2, so their agreement shows little, and RPBE has no dispersion, so it binds large fragments too weakly. A star marks what is adsorbed. Each fragment is alone in its cell on a clean face, where a film that grows is crowded and rough. Energies are electronic, with no zero-point energy unless they say so. The slab is Mo30Si24, with its lowest 21 atoms held, in a cell of 1.01 nm² by 22.5 Å, with a dipole correction. Its k-mesh is 2×2 shifted for structures and 3×3 for energies, which are extrapolated from a Gaussian smearing of 0.2 eV. Each energy had a search for lower electronic states. rev-vdW-DF2's also tested for a magnet, and the other methods have spin only where it found one. Wavenumbers are with the slab held still, so by the reduced mass the stretch of a bond to one of its atoms is too low, by up to about half where that atom is much the lighter. Reactants and products are each at their lowest found, and apart, from runs that aren't among those timed here. Atoms count as bonded within 1.22 times the sum of their covalent radii plus 0.1 Å, and hollows of different stacking aren't told apart.", "search": "The learned potential PET-MAD began 18 scans and 40 guesses with the bonds half made, and refined the lowest, which it also tried at 24 other places. Another learned potential climbed from 32 copies of the lowest tops. DFT tried 3 of the lowest paths, and a lower one may exist. Moves between sites and conformers are taken to be faster than the step. One calculator jumped between all these structures, which is the likely cause of any warning on its trajectory's energy.", "known_errors": ["Against 15 barriers of small molecules on Ru, Rh, Ir and NiAl, derived from measurements (three are those of functionals that match molecular beams, one of them RPBE), the mean absolute error was 0.41 eV (46% of the mean size) in rev-vdW-DF2, 0.50 (55%) in r²SCAN+rVV10, 0.35 (39%) in optB88-vdW and 0.16 (18%) in RPBE. On average rev-vdW-DF2 put the 7 from the gas 0.56 eV (77%) too low, the 5 splittings on the surface 0.29 eV (31%) too low and the 3 recombinations 0.28 eV (22%) too high. In rev-vdW-DF2, 29 differences between them of over 0.2 eV (0.87 on average) were 58% off, and 86% had the right sign. So rev-vdW-DF2 missed our pass mark (0.2 eV and 25%, with differences under 50% off and 85% right in sign). RPBE met it. Trends between faces are barely tested. No measured case had a halogen, a precursor or a large ligand, or was on Mo or a silicide.", "A random 162 steps were searched again on PET-MAD alone, about three times as hard and from another seed. In rev-vdW-DF2 its top was over 0.1 eV lower (about 14% of a typical barrier) in 24, and that much higher in 11. Only 10 of the lower ones were converged saddles that lead to the products, and those were at most 0.5 eV lower.", "As a test of the program alone, VASP made r²SCAN+rVV10 single points on the same structures for 1099 steps of smaller fragments without spin. Its barriers differed from our DFT code's by a mean 0.004 eV (0.6% of their mean size), and by at most 0.03."], "outcome": "The top is a saddle that was converged on DFT's forces, with a negative curvature along its mode. DFT relaxations from its two sides gave the structures before and after it. Those could stop at 0.05 eV/Å, so either may be a shelf and no true minimum.", "top_above_the_reactants_eV": {"rev-vdW-DF2": 1.83, "r²SCAN+rVV10": 1.87, "optB88-vdW": 1.8, "RPBE": 2.02, "range": "0.22 eV, 12% of their mean size (0.07 eV without RPBE)"}, "reaction_energy_eV": {"rev-vdW-DF2": 0.01, "r²SCAN+rVV10": -0.07, "optB88-vdW": -0.02, "RPBE": 0.21, "range": "0.28 eV, of values near zero (0.08 eV without RPBE)", "signs": "differ, but only by RPBE's"}, "rates": {"about": "By transition-state theory, at kT/h over the highest in free energy of the top and the two sides, with no tunnelling, diffusion or count of equivalent paths. Where two fragments meet, a constant is per site, and is to be multiplied by both coverages. The adsorbate's atoms vibrate harmonically on a rigid slab, with imaginary modes and those under 50 cm⁻¹ raised to that, which understates the entropy of what is loosely bound.", "°C": [200, 300, 400], "forward": {"rev-vdW-DF2_zero_point_change_to_the_top_eV": -0.09, "rev-vdW-DF2_prefactor_over_the_top_at_300_°C_per_s": "4.8e+12", "log10_rate_constant_per_s": {"rev-vdW-DF2": [-5.9, -2.6, -0.3], "r²SCAN+rVV10": [-6.3, -3.0, -0.6], "optB88-vdW": [-5.5, -2.3, 0.0], "RPBE": [-7.9, -4.3, -1.7], "range": [2.4, 2.0, 1.7], "range_without_RPBE": [0.8, 0.7, 0.6]}}, "backward": {"rev-vdW-DF2_zero_point_change_to_the_top_eV": -0.08, "rev-vdW-DF2_prefactor_over_the_top_at_300_°C_per_s": "3.0e+13", "log10_rate_constant_per_s": {"rev-vdW-DF2": [-5.2, -1.9, 0.5], "r²SCAN+rVV10": [-6.5, -2.9, -0.4], "optB88-vdW": [-5.1, -1.8, 0.5], "RPBE": [-5.1, -1.8, 0.6], "range": [1.4, 1.1, 1.0], "range_without_RPBE": [1.4, 1.1, 0.9]}}}, "in_rev-vdW-DF2": {"apart": {"CNH2*": "C to 2 Mo", "C*": "C to 2 Mo and 1 Si", "NH2*": "N to 2 Mo"}, "along_the_path": {"before": {"eV_against_the_top_on_the_structures_mesh": -1.78, "parting_C1–N2_Å": 1.32, "bonded": "C to 2 Mo"}, "top": {"eV_against_the_top_on_the_structures_mesh": 0.0, "parting_C1–N2_Å": 2.29, "bonded": "C to 2 Mo; N to 1 Si"}, "after": {"eV_against_the_top_on_the_structures_mesh": -1.06, "parting_C1–N2_Å": 4.48, "bonded": "C to 2 Mo and 1 Si; N to 2 Mo and 1 Si"}}, "at_the_top": {"bonds_to_the_slab_Å": {"C1–Mo(s)": [1.93, 1.93], "N2–Si(s)": [1.79]}, "own_bonds_Å": {"N2–H3": 1.02, "N2–H4": 1.02}, "bader_charge_e": -1.39, "bader_charges_e": {"C1": -0.79, "N2": -1.35, "H3": 0.38, "H4": 0.38}, "work_function_eV": {"clean": 4.92, "with_it": 4.7}, "d_band_centre_of_the_bonded_atoms_when_clean_eV": -0.32, "largest_move_of_a_slab_atom_Å": 0.24, "wavenumbers_cm-1": "276i 160 165 280 454 557 610 631 776 1482 3360 3474", "structure_Å": "C1 0.00 0.00 0.38; N2 -1.62 1.50 1.01; H3 -1.21 2.28 1.54; H4 -2.36 1.04 1.54; Mo(s) 1.14 0.89 -0.89; Mo(s) -0.81 -1.21 -0.89; Si(s) -1.81 1.68 -0.76"}}, "run_times": ["a search for a fragment's poses with the learned potential PET-MAD (58 atoms): 162 s on 16 vCPUs (AMD EPYC).", "a search for a step's saddles with the learned potential PET-MAD (58 atoms): 431 s on 16 vCPUs (Intel Xeon).", "rev-vdW-DF2 search for a saddle and its ends in our DFT code, with the learned potential PET-MAD choosing the steps, 2 runs (58 atoms): 289 to 805 s each on 16 vCPUs (AMD EPYC, Intel Xeon).", "rev-vdW-DF2 relaxation of a slab in our DFT code (54 atoms): 20 s on 16 vCPUs (AMD EPYC).", "rev-vdW-DF2 single point on a slab in our DFT code, with a search for lower electronic states, 3 runs (54 to 58 atoms): 14 to 488 s each on 16 vCPUs (AMD EPYC, Intel Xeon).", "r²SCAN+rVV10 single point on a slab in our DFT code, with a search for lower electronic states, 2 runs (54 to 58 atoms): 105 to 255 s each on 16 vCPUs (Intel Xeon).", "optB88-vdW single point on a slab in our DFT code, with a search for lower electronic states, 2 runs (54 to 58 atoms): 19 to 27 s each on 16 vCPUs (AMD EPYC).", "RPBE single point on a slab in our DFT code, with a search for lower electronic states, 2 runs (54 to 58 atoms): 16 to 23 s each on 16 vCPUs (AMD EPYC).", "searches for saddles and their ends with a learned potential, and not DFT (58 atoms): 22 s on one shared H100.", "rev-vdW-DF2 force constants of an adsorbate by finite differences in our DFT code (58 atoms): 431 s on 16 vCPUs (Intel Xeon)."]}